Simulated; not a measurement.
{"pair": "La–Pt", "atomic_numbers": [57, 78], "series": ["Short-range repulsion between La and another atom", "Short-range repulsion between Pt and another atom"], "about": "The energy of two neutral atoms as they're pushed together, over that of the separate atoms in the same method. It sets how an ion scatters and slows in plasma etching, sputtering and implantation. Each value is that of the lowest electronic state found with the nuclei at rest. A real collision can be too fast to stay in that state, and can eject electrons, and in a solid the neighbours change the last few eV.", "method": "All-electron calculations in PySCF, spin-unrestricted, with scalar relativity (spin-free X2C), Gaussian nuclei, density fitting and no spin–orbit coupling. The basis is Dyall's uncontracted all-electron triple-zeta one, to which we added even-tempered diffuse functions, and d and f functions in its gaps. It has no counterpoise correction. Of the functionals, r²SCAN is the main one, and only ωB97M-V has a term for dispersion.", "search": "At each distance r²SCAN searched the spins and the numbers of filled σ, π, δ and φ orbitals, in the like double-zeta basis, with real orbitals and the symmetry C2v. It moved one electron at a time, tried the neighbouring distances' configurations and orbitals, and tried opposite spins on the two atoms. The other methods ranked up to twelve of its configurations within 2 eV of its lowest, in that basis. Its own lowest few and each of theirs were then run in the triple-zeta basis, where each method gives its lowest. They all start from r²SCAN's orbitals, so they can miss a state that it puts higher or lacks, as where Hartree–Fock would part the two spins further, or slide into another of the same symmetry. No solution's stability was tested, so one may be a saddle point, and too high. For each free atom, up to eight within 2 eV were run in every method. A d-block atom was also run from every high-spin filling of its s and d orbitals, and of their hybrids. Under about 100 eV, Hartree–Fock then made a like search of its own for the pair, and gives the lower of its two results. MP2 and CCSD(T) weren't run on that search's states.", "formulas": "ZBL, Kr–C and Molière aren't calculations of this pair. They're the general screened Coulomb formulas that simulators of sputtering and implantation use, with the last two on Firsov's screening length, as in SDTrimSP's manual (Mutzke et al., report IPP 2019-02).", "numerical_checks": "A sample of 89 pairs was searched again, about twice as widely. Atoms with open d shells are the hardest to search, and there is one such atom in 39 of those pairs, and two in 14. Of the sample's 1845 distances, the second search was over 0.05 eV lower at 5 (at worst by 0.08 eV, for Mg–La at 2.2 Å, or 4% of its energy of 2.11 eV), and the first at 4 (at worst by 0.12 eV, for Br–Zr at 2 Å, or 7.1% of its energy of -1.67 eV). At 24 test geometries of 12 pairs, a much finer grid, exact integrals on the same density, and dropping fewer nearly dependent functions each moved r²SCAN's repulsion by at most 0.004 eV, and at most 0.7%.", "lab_check": "This sort of pair hasn't been checked against measurements, which we have only for pairs of noble gases. Pairs of noble gases missed our check against 26 curves of 14 pairs, which were fitted to the scattering of fast beams between 1954 and 1974, and mostly come from one review (Leonas, Sov. Phys. Usp. 15, 266 (1973)). At the middles of those curves, from 0.4 to 78 eV, r²SCAN's closest approach is off by a mean 5.4% (the mark was 5%, the signed mean is +3.7% and the worst 13%), CCSD(T)'s by 5.4% and the ZBL formula's by 9.7%. In its changes between pairs, of a mean 0.61 Å, r²SCAN is off by 21% (the mark was a third), with the right sign in 219 of the 222 over 0.1 Å.", "doubts": ["All the methods lack spin–orbit coupling, which is strong in Pt. In rough tests of six pairs with W, Pt, Pb or Bi (smeared r²SCAN without spin, in the double-zeta basis), it raised the repulsion by 8 to 48% at 2 to 5 eV, and moved it by up to 5% near 35 eV, and by at most 0.6% over 200 eV. So the last few eV are probably too low, and the free atom's spin needn't be the real one's.", "Some of these results are doubtful; see the notes after them."], "free_atoms_in_r²SCAN": {"La": {"spin": 3, "highest_filled_level_eV": -2.94, "spin_in_other_methods": {"LDA": 1, "PBE0": 1, "ωB97M-V": 1}}, "Pt": {"spin": 2, "highest_filled_level_eV": -5.53}}, "energies_eV": [{"distance_Å": 0.4, "r²SCAN": 9163.9, "LDA": 9142.5, "PBE0": 9159.4, "ωB97M-V": 9163.7, "Hartree–Fock": 9175.7, "ZBL": 10360.2, "Kr–C": 8887.2, "Molière": 10854.3}, {"distance_Å": 0.45, "r²SCAN": 6399.3, "LDA": 6381.3, "PBE0": 6396.9, "ωB97M-V": 6400.7, "Hartree–Fock": 6413.7, "ZBL": 7280.3, "Kr–C": 6157.8, "Molière": 7808.4}, {"distance_Å": 0.5, "r²SCAN": 4618.5, "LDA": 4603.0, "PBE0": 4617.2, "ωB97M-V": 4620.4, "Hartree–Fock": 4635.2, "ZBL": 5234.0, "Kr–C": 4364.6, "Molière": 5700.7}, {"distance_Å": 0.6, "r²SCAN": 2548.2, "LDA": 2535.0, "PBE0": 2548.2, "ωB97M-V": 2551.1, "Hartree–Fock": 2569.2, "ZBL": 2852.0, "Kr–C": 2312.8, "Molière": 3136.1}, {"distance_Å": 0.7, "r²SCAN": 1458.0, "LDA": 1447.3, "PBE0": 1458.9, "ωB97M-V": 1461.0, "Hartree–Fock": 1478.3, "ZBL": 1638.6, "Kr–C": 1292.2, "Molière": 1777.4}, {"distance_Å": 0.8, "r²SCAN": 873.4, "LDA": 864.7, "PBE0": 874.2, "ωB97M-V": 875.9, "Hartree–Fock": 889.9, "ZBL": 979.6, "Kr–C": 749.3, "Molière": 1028.8}, {"distance_Å": 0.9, "r²SCAN": 535.3, "LDA": 527.5, "PBE0": 535.9, "ωB97M-V": 537.3, "Hartree–Fock": 550.2, "ZBL": 604.7, "Kr–C": 446.2, "Molière": 605.0}, {"distance_Å": 1.0, "r²SCAN": 328.4, "LDA": 322.3, "PBE0": 328.9, "ωB97M-V": 329.8, "Hartree–Fock": 340.8, "ZBL": 383.5, "Kr–C": 270.9, "Molière": 360.3}, {"distance_Å": 1.1, "r²SCAN": 201.4, "LDA": 196.6, "PBE0": 202.0, "ωB97M-V": 202.7, "Hartree–Fock": 211.7, "ZBL": 249.1, "Kr–C": 166.8, "Molière": 216.7}, {"distance_Å": 1.2, "r²SCAN": 123.4, "LDA": 119.6, "PBE0": 124.1, "ωB97M-V": 124.6, "Hartree–Fock": 132.0, "ZBL": 165.3, "Kr–C": 103.8, "Molière": 131.4}, {"distance_Å": 1.3, "r²SCAN": 75.16, "LDA": 72.02, "PBE0": 75.78, "ωB97M-V": 76.16, "Hartree–Fock": 82.54, "ZBL": 111.9, "Kr–C": 65.2, "Molière": 80.27}, {"distance_Å": 1.4, "r²SCAN": 44.85, "LDA": 42.15, "PBE0": 45.47, "ωB97M-V": 45.8, "Hartree–Fock": 51.35, "ZBL": 77.05, "Kr–C": 41.23, "Molière": 49.32}, {"distance_Å": 1.5, "r²SCAN": 25.6, "LDA": 23.21, "PBE0": 26.23, "ωB97M-V": 26.56, "Hartree–Fock": 31.47, "ZBL": 53.91, "Kr–C": 26.22, "Molière": 30.45}, {"distance_Å": 1.6, "r²SCAN": 13.34, "LDA": 11.07, "PBE0": 13.86, "ωB97M-V": 14.2, "Hartree–Fock": 18.75, "ZBL": 38.26, "Kr–C": 16.75, "Molière": 18.89}, {"distance_Å": 1.8, "r²SCAN": 0.388, "LDA": -1.559, "PBE0": 0.954, "ωB97M-V": 1.362, "Hartree–Fock": 5.54, "ZBL": 19.97, "Kr–C": 6.922, "Molière": 7.351}, {"distance_Å": 2.0, "r²SCAN": -4.574, "LDA": -6.328, "PBE0": -3.988, "ωB97M-V": -3.52, "Hartree–Fock": 0.421, "ZBL": 10.82, "Kr–C": 2.897, "Molière": 2.896}, {"distance_Å": 2.2, "r²SCAN": -6.138, "LDA": -7.759, "PBE0": -5.556, "ωB97M-V": -5.061, "Hartree–Fock": -1.353, "ZBL": 6.035, "Kr–C": 1.225, "Molière": 1.153}], "closest_approach": {"about": "The turning point of a head-on collision with that energy in the centre-of-mass frame, by interpolating each method's energies.", "values": [{"energy_eV": 1, "distance_Å": {"r²SCAN": 1.784, "LDA": 1.74, "PBE0": 1.799, "ωB97M-V": 1.81, "Hartree–Fock": 1.963, "ZBL": 2.856, "Kr–C": 2.247, "Molière": 2.231}, "formulas'_errors_in_%_of_r²SCAN's_distance": {"ZBL": 60.1, "Kr–C": 26.0, "Molière": 25.0}, "of_the_methods_but_Hartree–Fock": {"spread_in_%_of_r²SCAN's_distance": 3.9, "against_ZBL": "all stop the atoms closer together"}}, {"energy_eV": 3, "distance_Å": {"r²SCAN": 1.741, "LDA": 1.704, "PBE0": 1.752, "ωB97M-V": 1.76, "Hartree–Fock": 1.875, "ZBL": 2.449, "Kr–C": 1.992, "Molière": 1.992}, "formulas'_errors_in_%_of_r²SCAN's_distance": {"ZBL": 40.7, "Kr–C": 14.4, "Molière": 14.5}, "of_the_methods_but_Hartree–Fock": {"spread_in_%_of_r²SCAN's_distance": 3.2, "against_ZBL": "all stop the atoms closer together"}}, {"energy_eV": 10, "distance_Å": {"r²SCAN": 1.637, "LDA": 1.612, "PBE0": 1.643, "ωB97M-V": 1.647, "Hartree–Fock": 1.71, "ZBL": 2.027, "Kr–C": 1.716, "Molière": 1.734}, "formulas'_errors_in_%_of_r²SCAN's_distance": {"ZBL": 23.8, "Kr–C": 4.9, "Molière": 6.0}, "of_the_methods_but_Hartree–Fock": {"spread_in_%_of_r²SCAN's_distance": 2.2, "against_ZBL": "all stop the atoms closer together"}}, {"energy_eV": 30, "distance_Å": {"r²SCAN": 1.473, "LDA": 1.459, "PBE0": 1.477, "ωB97M-V": 1.479, "Hartree–Fock": 1.51, "ZBL": 1.673, "Kr–C": 1.47, "Molière": 1.503}, "formulas'_errors_in_%_of_r²SCAN's_distance": {"ZBL": 13.6, "Kr–C": -0.2, "Molière": 2.1}, "of_the_methods_but_Hartree–Fock": {"spread_in_%_of_r²SCAN's_distance": 1.3, "against_ZBL": "all stop the atoms closer together"}}, {"energy_eV": 100, "distance_Å": {"r²SCAN": 1.243, "LDA": 1.236, "PBE0": 1.244, "ωB97M-V": 1.245, "Hartree–Fock": 1.259, "ZBL": 1.33, "Kr–C": 1.208, "Molière": 1.255}, "formulas'_errors_in_%_of_r²SCAN's_distance": {"ZBL": 7.0, "Kr–C": -2.8, "Molière": 1.0}, "of_the_methods_but_Hartree–Fock": {"spread_in_%_of_r²SCAN's_distance": 0.7, "against_ZBL": "all stop the atoms closer together"}}, {"energy_eV": 300, "distance_Å": {"r²SCAN": 1.019, "LDA": 1.015, "PBE0": 1.019, "ωB97M-V": 1.019, "Hartree–Fock": 1.027, "ZBL": 1.056, "Kr–C": 0.979, "Molière": 1.036}, "formulas'_errors_in_%_of_r²SCAN's_distance": {"ZBL": 3.7, "Kr–C": -3.9, "Molière": 1.7}, "of_the_methods_but_Hartree–Fock": {"spread_in_%_of_r²SCAN's_distance": 0.5, "against_ZBL": "all stop the atoms closer together"}}, {"energy_eV": 1000, "distance_Å": {"r²SCAN": 0.773, "LDA": 0.771, "PBE0": 0.773, "ωB97M-V": 0.774, "Hartree–Fock": 0.776, "ZBL": 0.796, "Kr–C": 0.746, "Molière": 0.805}, "formulas'_errors_in_%_of_r²SCAN's_distance": {"ZBL": 3.0, "Kr–C": -3.5, "Molière": 4.2}, "of_the_methods_but_Hartree–Fock": {"spread_in_%_of_r²SCAN's_distance": 0.3, "against_ZBL": "all stop the atoms closer together"}}, {"energy_eV": 3000, "distance_Å": {"r²SCAN": 0.572, "LDA": 0.571, "PBE0": 0.572, "ωB97M-V": 0.572, "Hartree–Fock": 0.573, "ZBL": 0.591, "Kr–C": 0.558, "Molière": 0.608}, "formulas'_errors_in_%_of_r²SCAN's_distance": {"ZBL": 3.4, "Kr–C": -2.4, "Molière": 6.3}, "of_the_methods_but_Hartree–Fock": {"spread_in_%_of_r²SCAN's_distance": 0.2, "against_ZBL": "all stop the atoms closer together"}}]}, "momentum_transfer_cross_section": {"about": "The classical scattering integral of 1 − cos θ over the impact area, at that energy in the centre-of-mass frame, by our own quadrature. A calculated curve counts only where it's positive, so the pair's attraction is left out. The nuclear stopping is the energy that the moving atom loses to one at rest, integrated over the impact area, and so is that area times half its loss in a head-on collision. It's for the elements' mean masses, and leaves out electronic stopping.", "values": [{"energy_eV": 100, "area_Å²": {"r²SCAN": 5.46, "LDA": 5.39, "PBE0": 5.47, "ωB97M-V": 5.48, "Hartree–Fock": 5.61, "ZBL": 6.35, "Kr–C": 5.15, "Molière": 5.5}, "formulas'_errors_in_%_of_r²SCAN's_area": {"ZBL": 16.4, "Kr–C": -5.7, "Molière": 0.7}, "nuclear_stopping": {"La on Pt": {"energy_in_the_laboratory_eV": 171, "eV_Å²": {"r²SCAN": 454.0, "ZBL": 529.0}}, "Pt on La": {"energy_in_the_laboratory_eV": 240, "eV_Å²": {"r²SCAN": 638.0, "ZBL": 742.0}}}}, {"energy_eV": 300, "area_Å²": {"r²SCAN": 3.76, "LDA": 3.73, "PBE0": 3.76, "ωB97M-V": 3.76, "Hartree–Fock": 3.82, "ZBL": 4.07, "Kr–C": 3.46, "Molière": 3.82}, "formulas'_errors_in_%_of_r²SCAN's_area": {"ZBL": 8.4, "Kr–C": -7.8, "Molière": 1.8}, "nuclear_stopping": {"La on Pt": {"energy_in_the_laboratory_eV": 514, "eV_Å²": {"r²SCAN": 937.0, "ZBL": 1020.0}}, "Pt on La": {"energy_in_the_laboratory_eV": 721, "eV_Å²": {"r²SCAN": 1320.0, "ZBL": 1430.0}}}}, {"energy_eV": 1000, "area_Å²": {"r²SCAN": 2.26, "LDA": 2.25, "PBE0": 2.26, "ωB97M-V": 2.26, "Hartree–Fock": 2.28, "ZBL": 2.37, "Kr–C": 2.08, "Molière": 2.39}, "formulas'_errors_in_%_of_r²SCAN's_area": {"ZBL": 5.1, "Kr–C": -7.9, "Molière": 5.8}, "nuclear_stopping": {"La on Pt": {"energy_in_the_laboratory_eV": 1712, "eV_Å²": {"r²SCAN": 1880.0, "ZBL": 1970.0}}, "Pt on La": {"energy_in_the_laboratory_eV": 2404, "eV_Å²": {"r²SCAN": 2640.0, "ZBL": 2770.0}}}}, {"energy_eV": 3000, "area_Å²": {"r²SCAN": 1.28, "LDA": 1.27, "PBE0": 1.28, "ωB97M-V": 1.28, "Hartree–Fock": 1.29, "ZBL": 1.35, "Kr–C": 1.2, "Molière": 1.42}, "formulas'_errors_in_%_of_r²SCAN's_area": {"ZBL": 5.9, "Kr–C": -6.0, "Molière": 11.2}, "nuclear_stopping": {"La on Pt": {"energy_in_the_laboratory_eV": 5136, "eV_Å²": {"r²SCAN": 3190.0, "ZBL": 3380.0}}, "Pt on La": {"energy_in_the_laboratory_eV": 7213, "eV_Å²": {"r²SCAN": 4480.0, "ZBL": 4750.0}}}}]}, "electronic_states": {"about": "In r²SCAN. The screening is the energy as a share of the bare nuclei's repulsion. The spin is the excess of electrons with one spin over those with the other, or 2S. Where S² is well over S(S + 1), the determinant mixes several spin states, and its spin needn't be the true ground state's. Other methods' spins are given where their lowest configuration's differs. A dipole is positive if the second atom's end is. The next configuration's energy is over the lowest's, and is given only where one that was run lies within 1 eV. It has to differ in its numbers of σ, π, δ or φ electrons, or of doubly filled orbitals.", "values": [{"distance_Å": 0.4, "screening": 0.0573, "electrons": "46 σ, 55 π, 26 δ, 8 φ", "spin": 3, "S²": 3.76, "highest_filled_level_eV": -4.37, "dipole_D": -3.68, "next_configuration_eV": 0.62, "starts_tried": 18}, {"distance_Å": 0.45, "screening": 0.045, "electrons": "46 σ, 54 π, 27 δ, 8 φ", "spin": 3, "S²": 3.76, "highest_filled_level_eV": -4.48, "dipole_D": -3.15, "spin_in_other_methods": {"LDA": 1}, "next_configuration_eV": 0.19, "starts_tried": 20}, {"distance_Å": 0.5, "screening": 0.0361, "electrons": "46 σ, 53 π, 28 δ, 8 φ", "spin": 1, "S²": 0.76, "highest_filled_level_eV": -3.73, "dipole_D": -1.19, "starts_tried": 17}, {"distance_Å": 0.6, "screening": 0.0239, "electrons": "46 σ, 54 π, 27 δ, 8 φ", "spin": 3, "S²": 3.76, "highest_filled_level_eV": -4.64, "dipole_D": -3.12, "starts_tried": 26}, {"distance_Å": 0.7, "screening": 0.0159, "electrons": "46 σ, 56 π, 27 δ, 6 φ", "spin": 1, "S²": 1.75, "highest_filled_level_eV": -2.74, "dipole_D": -2.35, "spin_in_other_methods": {"LDA": 3, "PBE0": 3, "ωB97M-V": 3, "Hartree–Fock": 5}, "next_configuration_eV": 0.6, "starts_tried": 32}, {"distance_Å": 0.8, "screening": 0.0109, "electrons": "48 σ, 56 π, 26 δ, 5 φ", "spin": 5, "S²": 8.76, "highest_filled_level_eV": -2.56, "dipole_D": 3.44, "spin_in_other_methods": {"LDA": 3}, "next_configuration_eV": 0.01, "starts_tried": 31}, {"distance_Å": 0.9, "screening": 0.00753, "electrons": "50 σ, 56 π, 25 δ, 4 φ", "spin": 1, "S²": 0.79, "highest_filled_level_eV": -2.58, "dipole_D": 0.93, "next_configuration_eV": 0.37, "starts_tried": 22}, {"distance_Å": 1.0, "screening": 0.00513, "electrons": "50 σ, 57 π, 24 δ, 4 φ", "spin": 1, "S²": 0.77, "highest_filled_level_eV": -1.97, "dipole_D": 0.1, "next_configuration_eV": 0.13, "starts_tried": 20}, {"distance_Å": 1.1, "screening": 0.00346, "electrons": "50 σ, 57 π, 24 δ, 4 φ", "spin": 1, "S²": 0.77, "highest_filled_level_eV": -2.2, "dipole_D": -3.36, "next_configuration_eV": 0.34, "starts_tried": 18}, {"distance_Å": 1.2, "screening": 0.00231, "electrons": "50 σ, 57 π, 24 δ, 4 φ", "spin": 1, "S²": 0.77, "highest_filled_level_eV": -2.4, "dipole_D": -5.2, "next_configuration_eV": 0.43, "starts_tried": 28}, {"distance_Å": 1.3, "screening": 0.00153, "electrons": "50 σ, 57 π, 24 δ, 4 φ", "spin": 1, "S²": 0.77, "highest_filled_level_eV": -2.49, "dipole_D": -6.26, "next_configuration_eV": 0.41, "starts_tried": 32}, {"distance_Å": 1.4, "screening": 0.000981, "electrons": "50 σ, 57 π, 24 δ, 4 φ", "spin": 1, "S²": 0.77, "highest_filled_level_eV": -2.48, "dipole_D": -6.84, "next_configuration_eV": 0.31, "starts_tried": 32}, {"distance_Å": 1.5, "screening": 0.0006, "electrons": "50 σ, 57 π, 24 δ, 4 φ", "spin": 1, "S²": 0.76, "highest_filled_level_eV": -2.41, "dipole_D": -7.12, "next_configuration_eV": 0.16, "starts_tried": 32}, {"distance_Å": 1.6, "screening": 0.000333, "electrons": "51 σ, 56 π, 24 δ, 4 φ", "spin": 1, "S²": 0.75, "highest_filled_level_eV": -2.89, "dipole_D": -1.92, "next_configuration_eV": 0.01, "starts_tried": 32}, {"distance_Å": 1.8, "screening": 1.09e-05, "electrons": "51 σ, 56 π, 24 δ, 4 φ", "spin": 1, "S²": 0.75, "highest_filled_level_eV": -2.96, "dipole_D": -1.71, "next_configuration_eV": 0.34, "starts_tried": 34}, {"distance_Å": 2.0, "screening": -0.000143, "electrons": "51 σ, 56 π, 24 δ, 4 φ", "spin": 1, "S²": 0.75, "highest_filled_level_eV": -3.06, "dipole_D": -2.0, "next_configuration_eV": 0.57, "starts_tried": 28}, {"distance_Å": 2.2, "screening": -0.000211, "electrons": "51 σ, 56 π, 24 δ, 4 φ", "spin": 1, "S²": 0.75, "highest_filled_level_eV": -3.21, "dipole_D": -2.74, "next_configuration_eV": 0.47, "starts_tried": 29}]}, "convergence_with_the_basis": [{"distance_Å": 0.6, "r²SCAN_eV": {"double_zeta": 2602.3, "triple_zeta": 2548.2, "quadruple_zeta": 2532.4}, "triple_over_quadruple_in_%": 0.6}, {"distance_Å": 1.0, "r²SCAN_eV": {"double_zeta": 336.5, "triple_zeta": 328.4, "quadruple_zeta": 325.6}, "triple_over_quadruple_in_%": 0.9}, {"distance_Å": 1.5, "r²SCAN_eV": {"double_zeta": 26.52, "triple_zeta": 25.6, "quadruple_zeta": 25.14}, "triple_over_quadruple_in_%": 1.8}, {"distance_Å": 1.6, "r²SCAN_eV": {"double_zeta": 13.88, "triple_zeta": 13.34, "quadruple_zeta": 13.01}, "triple_over_quadruple_in_%": 2.5}], "against_VASP": {"about": "How close VASP's PAW files can come. These are other runs than those above: r²SCAN without spin and with Fermi smearing of 0.3 eV, for the pair and its atoms, so that both codes treat spin and occupations alike. The values are free energies. VASP had its PBE-made files, a cubic box of 11 Å and the stated cutoff. Its error is against PySCF with all electrons, and includes those of its frozen cores, its overlapping spheres, its cutoff and its box, and that of PySCF's basis. The box's reached 3.5% in tests with Cs, at 3 eV. VASP's error is given as a percentage only where the all-electron repulsion is over 3 eV. A null is a run that didn't converge or finish, as VASP's may not where its spheres overlap far.", "values": [{"distance_Å": 1.1, "all_electrons_eV": 201.5, "VASP_eV": {"La_s and Pt at 400 eV": 139.5, "La and Pt_pv at 400 eV": 190.8, "La_GW and Pt_sv_GW at 900 eV": 196.8}, "error_in_%": {"La_s and Pt at 400 eV": -30.8, "La and Pt_pv at 400 eV": -5.3, "La_GW and Pt_sv_GW at 900 eV": -2.4}}, {"distance_Å": 1.2, "all_electrons_eV": 123.6, "VASP_eV": {"La_s and Pt at 400 eV": 100.0, "La and Pt_pv at 400 eV": 129.2, "La_GW and Pt_sv_GW at 900 eV": 125.9}, "error_in_%": {"La_s and Pt at 400 eV": -19.1, "La and Pt_pv at 400 eV": 4.6, "La_GW and Pt_sv_GW at 900 eV": 1.9}}, {"distance_Å": 1.3, "all_electrons_eV": 75.26, "VASP_eV": {"La_s and Pt at 400 eV": 72.23, "La and Pt_pv at 400 eV": 83.64, "La_GW and Pt_sv_GW at 900 eV": 78.15}, "error_in_%": {"La_s and Pt at 400 eV": -4.0, "La and Pt_pv at 400 eV": 11.1, "La_GW and Pt_sv_GW at 900 eV": 3.8}}, {"distance_Å": 1.4, "all_electrons_eV": 44.92, "VASP_eV": {"La_s and Pt at 400 eV": 51.79, "La and Pt_pv at 400 eV": 51.13, "La_GW and Pt_sv_GW at 900 eV": 46.82}, "error_in_%": {"La_s and Pt at 400 eV": 15.3, "La and Pt_pv at 400 eV": 13.8, "La_GW and Pt_sv_GW at 900 eV": 4.2}}, {"distance_Å": 1.5, "all_electrons_eV": 25.63, "VASP_eV": {"La_s and Pt at 400 eV": 35.73, "La and Pt_pv at 400 eV": 29.14, "La_GW and Pt_sv_GW at 900 eV": 26.56}, "error_in_%": {"La_s and Pt at 400 eV": 39.4, "La and Pt_pv at 400 eV": 13.7, "La_GW and Pt_sv_GW at 900 eV": 3.6}}, {"distance_Å": 1.6, "all_electrons_eV": 13.31, "VASP_eV": {"La_s and Pt at 400 eV": 22.75, "La and Pt_pv at 400 eV": 15.01, "La_GW and Pt_sv_GW at 900 eV": 13.63}, "error_in_%": {"La_s and Pt at 400 eV": 71.0, "La and Pt_pv at 400 eV": 12.8, "La_GW and Pt_sv_GW at 900 eV": 2.4}}, {"distance_Å": 1.8, "all_electrons_eV": 0.508, "VASP_eV": {"La_s and Pt at 400 eV": 5.34, "La and Pt_pv at 400 eV": 0.801, "La_GW and Pt_sv_GW at 900 eV": 0.435}}, {"distance_Å": 2.0, "all_electrons_eV": -4.391, "VASP_eV": {"La_s and Pt at 400 eV": -2.902, "La and Pt_pv at 400 eV": -4.369, "La_GW and Pt_sv_GW at 900 eV": -4.454}}, {"distance_Å": 2.2, "all_electrons_eV": -5.951, "VASP_eV": {"La_s and Pt at 400 eV": -5.681, "La and Pt_pv at 400 eV": -5.96, "La_GW and Pt_sv_GW at 900 eV": -5.967}}, {"distance_Å": 2.4, "all_electrons_eV": -6.083, "VASP_eV": {"La_s and Pt at 400 eV": -6.03, "La and Pt_pv at 400 eV": -6.082, "La_GW and Pt_sv_GW at 900 eV": -6.071}}]}, "notes_on_the_results": {"doubts": ["ωB97M-V puts the free La atom's configuration that is lowest in r²SCAN 0.3 eV over another. So the two methods' curves end in unlike atoms, and r²SCAN's last few eV are less sure, as are the formulas' errors against them.", "It has no MP2 or CCSD(T), since these atoms' levels have no common gap under which to freeze their cores and leave few enough electrons."]}, "run_times": ["a free atom's levels in PySCF, in r²SCAN and then Hartree–Fock, to choose its frozen core, 2 runs (1 atoms): 10 to 38 s each on 16 vCPUs (AMD EPYC).", "all-electron runs of a free atom in PySCF: a search of its configurations in r²SCAN, and then LDA, PBE0, ωB97M-V, Hartree–Fock, 2 runs (1 atoms): 190 to 266 s each on 16 vCPUs (AMD EPYC, Intel Xeon).", "all-electron runs of the pair at each distance in PySCF: a search of its configurations in r²SCAN, and then LDA, PBE0, ωB97M-V, Hartree–Fock (2 atoms): 12,238 s on 32 vCPUs (AMD EPYC).", "a search of the pair's configurations, in all-electron Hartree–Fock in PySCF (2 atoms): 3,869 s on 32 vCPUs (AMD EPYC).", "all-electron runs of a free atom in PySCF, from each high-spin filling of its s and d orbitals: r²SCAN, LDA, PBE0, ωB97M-V, Hartree–Fock, 2 runs (1 atoms): 366 s each on 16 vCPUs (AMD EPYC).", "all-electron r²SCAN single points without spin in PySCF, of the pair and its atoms (2 atoms): 424 s on 16 vCPUs (AMD EPYC)."]}